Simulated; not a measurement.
{"formula": "Fe4Au", "space_group": "I4/m", "property": "orbital make-up of the electronic states", "method": {"name": "r²SCAN, with Löwdin's projections of the states", "program": "our DFT code", "known_error": "In our tests on 61 crystals, our DFT code and VASP agreed within 0.05 eV on a centre and 1 point on a share nine times in ten, but another choice of orbitals often changes a share by 10 to 60% of itself, and typically moves a centre by 0.1 eV, or by 0.3 for an early metal's d and 0.7 for a metal's p."}, "notes": ["Our DFT code projects the states on free atoms' orbitals, made orthogonal by Löwdin's method, and our own script averages over energy, so counts and shares are approximate.", "A shell's centre is the mean energy of the middle 80% of its filled states, over all its element's atoms, and its marks are the means around their 10% and 90% points. Its count includes its share of the bonds, so a formally empty shell has one too.", "Energies are from the Fermi level, and states are counted down to −12 eV. A shell may have gaps between its marks, so its centre is a mean and needn't be a level. Weight in a distant band can pull a mark far out, and the centre too.", "Densities of states are of both spins, and are converged to about 5%, except beside narrow peaks and in dips. Those at the Fermi level are averaged over about 0.1 eV, so beside a steep edge they take in its tail.", "The rest of the states lies in shells that aren't named, such as most elements' outer s, or in no orbital, as between the atoms. Most metals' empty p shells aren't projected on, so their neighbours' counts and shares take in part of that weight.", "These states are calculated without spin–orbit coupling, which would split Au 5d.", "The remaining notes are on the crystal's structure and ground state.", "r²SCAN puts the magnetic metals Cr, Fe and Co too low in energy beside many of their compounds, so one that has been made can seem unstable, most of all where that element is among its competing phases.", "r²SCAN can give a metal moments that are too large, or that the real one lacks, and can choose the wrong order."], "structure": {"cell": {"a": 6.496, "c": 3.105}, "sites": [["Fe", "8h", 0.1849, 0.3935, 0], ["Au", "2a", 0, 0, 0]], "relaxed_in": "r²SCAN", "starting_structure": "a calculated one from the Alexandria database"}, "values": {"filled_shells": {"Fe 3d": {"electrons_per_atom": 6.7, "centre_eV": -2.76, "lower_mark_eV": -5.0, "upper_mark_eV": -1.0}, "Au 5d": {"electrons_per_atom": 9.6, "centre_eV": -5.57, "lower_mark_eV": -6.6, "upper_mark_eV": -2.9}}, "states_at_the_fermi_level_per_eV_per_atom": 0.61, "mean_states_per_eV_per_atom_in_ranges_from_the_fermi_level": {"−1.5 to 0 eV": 0.93, "−0.3 to 0 eV": 0.56, "0 to 0.3 eV": 0.66, "0 to 1.5 eV": 0.67}, "shares_at_the_fermi_level_percent": {"Fe 3d": 74, "Au 5d": 5, "the rest": 21}, "states_at_the_fermi_level_per_eV_per_atom_of_its_element": {"Fe 3d": 0.56, "Au 5d": 0.15}}, "ground_state": {"method": "r²SCAN", "program": "our DFT code", "energy_above_hull_meV_per_atom": 40, "magnetic_order": "ferromagnetic"}, "notes_on_the_results": {"notes": ["Within 1.5 eV of the Fermi level the density of states, per eV and atom and averaged over about 0.1 eV, is highest (1.73) at −1.45 eV. Within 1.5 eV of the Fermi level it is lowest (0.50) at +0.75 eV."]}, "run_times": {"this_property": ["Our DFT code, r²SCAN single point with density of states (5 atoms, 13×13×13 k-mesh, 23×23×23 k-mesh for the density of states, spin-polarised): 52 s on 16 vCPUs (AMD EPYC)."]}}